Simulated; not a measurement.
{"material": "monolayer WSe₂ on Pd(100)", "family": "contacts to monolayer semiconductors", "design": {"channel": "WSe2", "contact": "Pd", "face": "(100)"}, "system": "monolayer WSe₂ on Pd(100)", "channel": "WSe₂", "contact": "Pd", "contact_structure": "fcc", "contact_face": "(100)", "method": "One unstrained sheet on a slab of the contact, relaxed in r²SCAN+rVV10 by our DFT code, with 0.1 eV of Gaussian smearing, from a structure that the learned potential PET-MAD had chosen and relaxed. The free sheet's HSE06 band edges, with spin–orbit shifts from r²SCAN in VASP, are placed by the electrostatic potential at the sheet's innermost atoms. The values are the cells' weighted mean.", "check_against_measurements": {"summary": "Against published spectra of 18 monolayers on clean conductors (such as those of Bruix et al.), hole barriers were 0.20 eV off (root mean square, and 0.64 at worst), and the change from one channel to another 0.13 eV off, while three monolayer transistors' electron barriers (Xing et al. and Liu et al.) were 0.16 to 0.63 eV under the calculated ones. The change from one contact to another is much less sure: in those spectra it was 0.23 eV off, no better than predicting no change (0.20), and in devices, mostly of thicker flakes that were calculated as one sheet, it was 0.34 eV off against 0.42, a gain that rests on one laboratory's series, with only 5 of 14 large calculated changes measured at half their size or more. One more measured contact gave no result, as its relaxation didn't settle. A later comparison, with one spectrum each of MoSSe, WSSe, PtTe₂, phosphorene, arsenene and PbI₂ (such as that of Sakano et al.), was worse: their hole barriers were 0.38 eV off (0.73 for phosphorene), and a change of channel 0.41 eV, against 0.73 for predicting none. Beyond those, only the dichalcogenides of Mo and W, PtSe₂, InSe and GaSe were compared. The other properties, the metallic compounds and most of the other contacts weren't.", "properties": {"electron barrier": {"bar": "missed, with an error of 0.23 eV in a change of contact in spectra, against 0.20 for predicting no change, though it met the bar in devices and, over all the spectra, for a change of channel", "least_change_taken_as_resolved": "0.45 eV"}, "hole barrier": {"bar": "missed, with an error of 0.23 eV in a change of contact in spectra, against 0.20 for predicting no change, though it met the bar in devices and, over all the spectra, for a change of channel", "least_change_taken_as_resolved": "0.45 eV"}}, "failed": {"a barrier's change between two contacts, against spectra": "an error in a change of 0.23 eV, against a bar of 0.40 and 0.20 for predicting no change, though it beat that against devices"}}, "limits": "This is an ideal, clean and static contact to an undoped sheet, unlike a metal that is evaporated straight onto one. The free sheet's edges are moved rigidly, which leaves out the contact's screening of the gap and the mixing of their states. Barriers read from transistors can be far lower. Only pure Fe, Co and Ni have spin, and no charge density wave is looked for, though a contact's free top layer can relax into one. The sheet can shift one thin slab's work function by up to about 0.3 eV.", "caution": "Some of these results are doubtful; see the notes after them.", "definitions": "The electron barrier is the sheet's conduction edge less the Fermi level, and the hole barrier the Fermi level less its valence edge. The spacing is between the two facing planes of atoms. The work of separation parts the two without letting either relax.", "free_sheet": {"structure": "2H", "lattice_A": [3.299, 3.299], "ionisation_energy_eV": 5.229, "electron_affinity_eV": 3.48}, "values": {"electron_barrier_eV": 1.089, "hole_barrier_eV": 0.66, "work_function_of_slab_underside_eV": 5.172, "vacuum_level_change_on_adding_sheet_eV": -0.628, "rigid_work_of_separation_J_per_m2": 1.28, "spacing_between_outer_planes_A": 2.352}, "cells": [{"contact_thickness": "5 planes", "contact_strains": [0.0178, -0.0206], "area_A2": 113.09, "weight": 0.5, "values": {"electron_barrier_eV": 1.084, "hole_barrier_eV": 0.666, "work_function_of_slab_underside_eV": 5.168, "vacuum_level_change_on_adding_sheet_eV": -0.63, "rigid_work_of_separation_J_per_m2": 1.276, "spacing_between_outer_planes_A": 2.353}, "largest_force_eV_per_A": 0.022, "structure_from_learned_potential": {"cell_A": [[0.0, 11.427, 0.0], [-9.896, -5.714, 0.0], [0.0, 0.0, 27.572]], "symbols": ["W", "Se", "Se", "W", "Se", "Se", "W", "Se", "Se", "W", "Se", "Se", "W", "Se", "Se", "W", "Se", "Se", "W", "Se", "Se", "W", "Se", "Se", "W", "Se", "Se", "W", "Se", "Se", "W", "Se", "Se", "W", "Se", "Se", "Pd", "Pd", "Pd", "Pd", "Pd", "Pd", "Pd", "Pd", "Pd", "Pd", "Pd", "Pd", "Pd", "Pd", "Pd", "Pd", "Pd", "Pd", "Pd", "Pd", "Pd", "Pd", "Pd", "Pd", "Pd", "Pd", "Pd", "Pd", "Pd", "Pd", "Pd", "Pd", "Pd", "Pd", "Pd", "Pd", "Pd", "Pd", "Pd", "Pd", "Pd", "Pd", "Pd", "Pd", "Pd", "Pd", "Pd", "Pd", "Pd", "Pd", "Pd", "Pd", "Pd", "Pd", "Pd", "Pd", "Pd", "Pd", "Pd", "Pd", "Pd", "Pd", "Pd", "Pd", "Pd", "Pd", "Pd", "Pd", "Pd", "Pd", "Pd", "Pd", "Pd", "Pd", "Pd"], "positions_A": [[-13.591, 3.794, 18.899], [-13.595, 5.702, 20.572], [-13.594, 5.696, 17.259], [-10.281, 3.793, 18.895], [-10.274, 5.701, 20.568], [-10.278, 5.696, 17.252], [-11.936, 6.651, 18.901], [-11.936, 8.565, 20.547], [-11.935, 8.527, 17.197], [-13.584, 9.498, 18.861], [-13.582, 11.404, 20.528], [-13.575, 11.415, 17.17], [-8.625, 6.653, 18.885], [-8.643, 8.558, 20.546], [-8.618, 8.54, 17.182], [-10.291, 9.498, 18.861], [-10.292, 11.404, 20.53], [-10.301, 11.414, 17.173], [-11.937, 12.369, 18.867], [-11.934, 14.261, 20.559], [-11.94, 14.296, 17.215], [-5.332, 6.655, 18.872], [-5.35, 8.551, 20.553], [-5.314, 8.569, 17.194], [-6.996, 9.502, 18.876], [-7.004, 11.408, 20.55], [-7.011, 11.408, 17.212], [-8.647, 12.369, 18.875], [-8.626, 14.266, 20.551], [-8.664, 14.277, 17.187], [-5.352, 12.366, 18.892], [-5.334, 14.274, 20.546], [-5.355, 14.249, 17.186], [-6.982, 15.214, 18.872], [-6.974, 17.121, 20.545], [-6.964, 17.121, 17.202], [-0.013, 0.002, 14.853], [0.018, 3.831, 14.88], [-1.978, 1.929, 14.853], [-3.948, 0.003, 14.854], [-5.918, -1.911, 14.864], [-7.922, -3.801, 14.863], [0.011, 7.593, 14.874], [-1.978, 5.71, 14.887], [-3.975, 3.831, 14.88], [-5.937, 1.914, 14.859], [-7.888, -0.006, 14.859], [-1.98, 9.498, 14.861], [-3.971, 7.593, 14.875], [-5.969, 5.708, 14.863], [-7.94, 3.804, 14.867], [-7.917, 5.714, 12.884], [-7.917, -1.904, 12.884], [0.0, 1.904, 12.884], [-1.979, 0.0, 12.884], [-3.958, -1.904, 12.884], [-5.938, 7.618, 12.884], [-7.917, 1.904, 12.884], [0.0, 5.714, 12.884], [-1.979, 3.809, 12.884], [-3.958, 1.904, 12.884], [-5.938, 0.0, 12.884], [-9.896, 3.809, 12.884], [-1.979, 7.618, 12.884], [-3.958, 5.714, 12.884], [-5.938, 3.809, 12.884], [-5.938, 5.714, 10.913], [-5.938, -1.904, 10.913], [-7.917, -3.809, 10.913], [0.0, 0.0, 10.913], [-1.979, 9.523, 10.913], [-3.958, 7.618, 10.913], [-5.938, 1.904, 10.913], [-7.917, 0.0, 10.913], [0.0, 3.809, 10.913], [-1.979, 1.904, 10.913], [-3.958, 0.0, 10.913], [-7.917, 3.809, 10.913], [0.0, 7.618, 10.913], [-1.979, 5.714, 10.913], [-3.958, 3.809, 10.913], [-3.958, 5.714, 8.945], [-3.958, -1.904, 8.945], [-5.938, 7.618, 8.945], [-7.917, 5.714, 8.945], [0.0, 9.523, 8.945], [-1.979, 7.618, 8.945], [-3.958, 1.904, 8.945], [-5.938, 0.0, 8.945], [-7.917, -1.904, 8.945], [0.0, 1.904, 8.945], [-1.979, 0.0, 8.945], [-5.938, 3.809, 8.945], [-7.917, 1.904, 8.945], [0.0, 5.714, 8.945], [-1.979, 3.809, 8.945], [-1.979, 5.714, 7.0], [-1.979, 9.523, 7.0], [-3.958, 7.618, 7.0], [-5.938, 5.714, 7.0], [-7.917, 3.809, 7.0], [0.0, 7.618, 7.0], [-1.979, 1.904, 7.0], [-3.958, 0.0, 7.0], [-5.938, -1.904, 7.0], [-7.917, -3.809, 7.0], [0.0, 0.0, 7.0], [-3.958, 3.809, 7.0], [-5.938, 1.904, 7.0], [-7.917, 0.0, 7.0], [0.0, 3.809, 7.0]]}, "structure_after_dft": {"cell_A": [[0.0, 11.427, 0.0], [-9.896, -5.714, 0.0], [0.0, 0.0, 27.572]], "symbols": ["W", "Se", "Se", "W", "Se", "Se", "W", "Se", "Se", "W", "Se", "Se", "W", "Se", "Se", "W", "Se", "Se", "W", "Se", "Se", "W", "Se", "Se", "W", "Se", "Se", "W", "Se", "Se", "W", "Se", "Se", "W", "Se", "Se", "Pd", "Pd", "Pd", "Pd", "Pd", "Pd", "Pd", "Pd", "Pd", "Pd", "Pd", "Pd", "Pd", "Pd", "Pd", "Pd", "Pd", "Pd", "Pd", "Pd", "Pd", "Pd", "Pd", "Pd", "Pd", "Pd", "Pd", "Pd", "Pd", "Pd", "Pd", "Pd", "Pd", "Pd", "Pd", "Pd", "Pd", "Pd", "Pd", "Pd", "Pd", "Pd", "Pd", "Pd", "Pd", "Pd", "Pd", "Pd", "Pd", "Pd", "Pd", "Pd", "Pd", "Pd", "Pd", "Pd", "Pd", "Pd", "Pd", "Pd", "Pd", "Pd", "Pd", "Pd", "Pd", "Pd", "Pd", "Pd", "Pd", "Pd", "Pd", "Pd", "Pd", "Pd", "Pd"], "positions_A": [[-13.592, 3.79, 18.894], [-13.597, 5.702, 20.551], [-13.596, 5.691, 17.24], [-10.281, 3.79, 18.89], [-10.274, 5.7, 20.548], [-10.274, 5.691, 17.235], [-11.935, 6.648, 18.892], [-11.938, 8.563, 20.534], [-11.936, 8.525, 17.198], [-13.586, 9.504, 18.862], [-13.583, 11.406, 20.531], [-13.569, 11.424, 17.172], [-8.621, 6.652, 18.876], [-8.645, 8.556, 20.531], [-8.626, 8.544, 17.171], [-10.29, 9.504, 18.861], [-10.293, 11.405, 20.53], [-10.311, 11.422, 17.172], [-11.939, 12.372, 18.876], [-11.935, 14.266, 20.552], [-11.94, 14.299, 17.207], [-5.327, 6.656, 18.871], [-5.353, 8.551, 20.542], [-5.32, 8.57, 17.182], [-6.997, 9.501, 18.868], [-7.006, 11.407, 20.533], [-7.018, 11.41, 17.2], [-8.654, 12.369, 18.87], [-8.625, 14.264, 20.538], [-8.659, 14.279, 17.175], [-5.355, 12.365, 18.88], [-5.336, 14.272, 20.532], [-5.349, 14.252, 17.176], [-6.982, 15.215, 18.864], [-6.975, 17.119, 20.531], [-6.959, 17.125, 17.191], [-0.016, 0.01, 14.832], [0.026, 3.826, 14.836], [-1.979, 1.935, 14.841], [-3.947, 0.011, 14.832], [-5.914, -1.913, 14.847], [-7.919, -3.805, 14.845], [0.007, 7.594, 14.847], [-1.973, 5.698, 14.845], [-3.978, 3.831, 14.83], [-5.936, 1.916, 14.843], [-7.89, -0.001, 14.837], [-1.982, 9.502, 14.844], [-3.963, 7.588, 14.845], [-5.964, 5.71, 14.839], [-7.943, 3.806, 14.849], [-7.917, 5.714, 12.862], [-7.917, -1.904, 12.862], [0.0, 1.904, 12.862], [-1.979, 0.0, 12.862], [-3.958, -1.904, 12.862], [-5.938, 7.618, 12.862], [-7.917, 1.904, 12.862], [0.0, 5.714, 12.862], [-1.979, 3.809, 12.862], [-3.958, 1.904, 12.862], [-5.938, 0.0, 12.862], [-9.896, 3.809, 12.862], [-1.979, 7.618, 12.862], [-3.958, 5.714, 12.862], [-5.938, 3.809, 12.862], [-5.938, 5.714, 10.912], [-5.938, -1.904, 10.912], [-7.917, -3.809, 10.912], [0.0, 0.0, 10.912], [-1.979, 9.523, 10.912], [-3.958, 7.618, 10.912], [-5.938, 1.904, 10.912], [-7.917, 0.0, 10.912], [0.0, 3.809, 10.912], [-1.979, 1.904, 10.912], [-3.958, 0.0, 10.912], [-7.917, 3.809, 10.912], [0.0, 7.618, 10.912], [-1.979, 5.714, 10.912], [-3.958, 3.809, 10.912], [-3.958, 5.714, 8.971], [-3.958, -1.904, 8.971], [-5.938, 7.618, 8.971], [-7.917, 5.714, 8.971], [0.0, 9.523, 8.971], [-1.979, 7.618, 8.971], [-3.958, 1.904, 8.971], [-5.938, 0.0, 8.971], [-7.917, -1.904, 8.971], [0.0, 1.904, 8.971], [-1.979, 0.0, 8.971], [-5.938, 3.809, 8.971], [-7.917, 1.904, 8.971], [0.0, 5.714, 8.971], [-1.979, 3.809, 8.971], [-1.979, 5.714, 7.04], [-1.979, 9.523, 7.04], [-3.958, 7.618, 7.04], [-5.938, 5.714, 7.04], [-7.917, 3.809, 7.04], [0.0, 7.618, 7.04], [-1.979, 1.904, 7.04], [-3.958, 0.0, 7.04], [-5.938, -1.904, 7.04], [-7.917, -3.809, 7.04], [0.0, 0.0, 7.04], [-3.958, 3.809, 7.04], [-5.938, 1.904, 7.04], [-7.917, 0.0, 7.04], [0.0, 3.809, 7.04]]}}, {"contact_thickness": "6 planes", "contact_strains": [0.0178, -0.0206], "area_A2": 113.09, "weight": 0.5, "values": {"electron_barrier_eV": 1.094, "hole_barrier_eV": 0.655, "work_function_of_slab_underside_eV": 5.176, "vacuum_level_change_on_adding_sheet_eV": -0.626, "rigid_work_of_separation_J_per_m2": 1.284, "spacing_between_outer_planes_A": 2.351}, "largest_force_eV_per_A": 0.021, "structure_from_learned_potential": {"cell_A": [[0.0, 11.427, 0.0], [-9.896, -5.714, 0.0], [0.0, 0.0, 29.543]], "symbols": ["W", "Se", "Se", "W", "Se", "Se", "W", "Se", "Se", "W", "Se", "Se", "W", "Se", "Se", "W", "Se", "Se", "W", "Se", "Se", "W", "Se", "Se", "W", "Se", "Se", "W", "Se", "Se", "W", "Se", "Se", "W", "Se", "Se", "Pd", "Pd", "Pd", "Pd", "Pd", "Pd", "Pd", "Pd", "Pd", "Pd", "Pd", "Pd", "Pd", "Pd", "Pd", "Pd", "Pd", "Pd", "Pd", "Pd", "Pd", "Pd", "Pd", "Pd", "Pd", "Pd", "Pd", "Pd", "Pd", "Pd", "Pd", "Pd", "Pd", "Pd", "Pd", "Pd", "Pd", "Pd", "Pd", "Pd", "Pd", "Pd", "Pd", "Pd", "Pd", "Pd", "Pd", "Pd", "Pd", "Pd", "Pd", "Pd", "Pd", "Pd", "Pd", "Pd", "Pd", "Pd", "Pd", "Pd", "Pd", "Pd", "Pd", "Pd", "Pd", "Pd", "Pd", "Pd", "Pd", "Pd", "Pd", "Pd", "Pd", "Pd", "Pd", "Pd", "Pd", "Pd", "Pd", "Pd", "Pd", "Pd", "Pd", "Pd", "Pd", "Pd", "Pd", "Pd", "Pd", "Pd"], "positions_A": [[-9.964, 4.742, 20.872], [-9.964, 6.656, 22.517], [-9.964, 6.617, 19.167], [-6.653, 4.744, 20.856], [-6.672, 6.65, 22.515], [-6.645, 6.631, 19.152], [-8.319, 7.589, 20.829], [-8.321, 9.495, 22.498], [-8.33, 9.505, 19.142], [-9.966, 10.459, 20.836], [-9.962, 12.351, 22.529], [-9.968, 12.388, 19.184], [-5.025, 7.593, 20.846], [-5.033, 9.5, 22.52], [-5.039, 9.499, 19.183], [-6.676, 10.46, 20.844], [-6.654, 12.357, 22.521], [-6.693, 12.368, 19.157], [-8.309, 13.311, 20.866], [-8.302, 15.22, 22.539], [-8.306, 15.214, 19.223], [-1.724, 7.599, 20.87], [-1.727, 9.507, 22.543], [-1.726, 9.5, 19.231], [-3.38, 10.457, 20.862], [-3.362, 12.366, 22.516], [-3.384, 12.339, 19.157], [-5.01, 13.305, 20.842], [-5.002, 15.212, 22.515], [-4.993, 15.212, 19.171], [-1.716, 13.302, 20.83], [-1.714, 15.209, 22.496], [-1.708, 15.22, 19.139], [-3.361, 16.174, 20.842], [-3.378, 18.069, 22.524], [-3.342, 18.088, 19.164], [0.002, 0.022, 16.822], [0.001, 3.806, 16.857], [-1.994, 1.925, 16.85], [-3.958, 0.009, 16.828], [-5.912, -1.91, 16.828], [-7.899, -3.788, 16.85], [-0.0, 7.595, 16.831], [-1.991, 5.691, 16.844], [-3.988, 3.804, 16.834], [-5.959, 1.899, 16.837], [-7.907, -0.023, 16.844], [-1.97, 9.525, 16.824], [-3.941, 7.611, 16.834], [-5.943, 5.72, 16.832], [-7.928, 3.81, 16.823], [-7.917, 5.714, 14.855], [-7.917, -1.904, 14.855], [0.0, 1.904, 14.855], [-1.979, 0.0, 14.855], [-3.958, -1.904, 14.855], [-5.938, 7.618, 14.855], [-7.917, 1.904, 14.855], [0.0, 5.714, 14.855], [-1.979, 3.809, 14.855], [-3.958, 1.904, 14.855], [-5.938, 0.0, 14.855], [-9.896, 3.809, 14.855], [-1.979, 7.618, 14.855], [-3.958, 5.714, 14.855], [-5.938, 3.809, 14.855], [-5.938, 5.714, 12.883], [-5.938, -1.904, 12.883], [-7.917, -3.809, 12.883], [0.0, 0.0, 12.883], [-1.979, 9.523, 12.883], [-3.958, 7.618, 12.883], [-5.938, 1.904, 12.883], [-7.917, 0.0, 12.883], [0.0, 3.809, 12.883], [-1.979, 1.904, 12.883], [-3.958, 0.0, 12.883], [-7.917, 3.809, 12.883], [0.0, 7.618, 12.883], [-1.979, 5.714, 12.883], [-3.958, 3.809, 12.883], [-3.958, 5.714, 10.912], [-3.958, -1.904, 10.912], [-5.938, 7.618, 10.912], [-7.917, 5.714, 10.912], [0.0, 9.523, 10.912], [-1.979, 7.618, 10.912], [-3.958, 1.904, 10.912], [-5.938, 0.0, 10.912], [-7.917, -1.904, 10.912], [0.0, 1.904, 10.912], [-1.979, 0.0, 10.912], [-5.938, 3.809, 10.912], [-7.917, 1.904, 10.912], [0.0, 5.714, 10.912], [-1.979, 3.809, 10.912], [-1.979, 5.714, 8.945], [-1.979, 9.523, 8.945], [-3.958, 7.618, 8.945], [-5.938, 5.714, 8.945], [-7.917, 3.809, 8.945], [0.0, 7.618, 8.945], [-1.979, 1.904, 8.945], [-3.958, 0.0, 8.945], [-5.938, -1.904, 8.945], [-7.917, -3.809, 8.945], [0.0, 0.0, 8.945], [-3.958, 3.809, 8.945], [-5.938, 1.904, 8.945], [-7.917, 0.0, 8.945], [0.0, 3.809, 8.945], [0.0, 5.714, 7.0], [0.0, 9.523, 7.0], [-1.979, 7.618, 7.0], [-3.958, 5.714, 7.0], [-5.938, 3.809, 7.0], [-7.917, 1.904, 7.0], [0.0, 1.904, 7.0], [-1.979, 0.0, 7.0], [-3.958, -1.904, 7.0], [-5.938, 7.618, 7.0], [-7.917, 5.714, 7.0], [-1.979, 3.809, 7.0], [-3.958, 1.904, 7.0], [-5.938, 0.0, 7.0], [-7.917, -1.904, 7.0]]}, "structure_after_dft": {"cell_A": [[0.0, 11.427, 0.0], [-9.896, -5.714, 0.0], [0.0, 0.0, 29.543]], "symbols": ["W", "Se", "Se", "W", "Se", "Se", "W", "Se", "Se", "W", "Se", "Se", "W", "Se", "Se", "W", "Se", "Se", "W", "Se", "Se", "W", "Se", "Se", "W", "Se", "Se", "W", "Se", "Se", "W", "Se", "Se", "W", "Se", "Se", "Pd", "Pd", "Pd", "Pd", "Pd", "Pd", "Pd", "Pd", "Pd", "Pd", "Pd", "Pd", "Pd", "Pd", "Pd", "Pd", "Pd", "Pd", "Pd", "Pd", "Pd", "Pd", "Pd", "Pd", "Pd", "Pd", "Pd", "Pd", "Pd", "Pd", "Pd", "Pd", "Pd", "Pd", "Pd", "Pd", "Pd", "Pd", "Pd", "Pd", "Pd", "Pd", "Pd", "Pd", "Pd", "Pd", "Pd", "Pd", "Pd", "Pd", "Pd", "Pd", "Pd", "Pd", "Pd", "Pd", "Pd", "Pd", "Pd", "Pd", "Pd", "Pd", "Pd", "Pd", "Pd", "Pd", "Pd", "Pd", "Pd", "Pd", "Pd", "Pd", "Pd", "Pd", "Pd", "Pd", "Pd", "Pd", "Pd", "Pd", "Pd", "Pd", "Pd", "Pd", "Pd", "Pd", "Pd", "Pd", "Pd", "Pd"], "positions_A": [[-9.964, 4.738, 20.855], [-9.966, 6.655, 22.498], [-9.965, 6.617, 19.162], [-6.65, 4.744, 20.839], [-6.673, 6.648, 22.495], [-6.654, 6.635, 19.134], [-8.318, 7.594, 20.824], [-8.322, 9.496, 22.493], [-8.34, 9.513, 19.135], [-9.967, 10.463, 20.839], [-9.964, 12.357, 22.515], [-9.969, 12.39, 19.171], [-5.025, 7.592, 20.832], [-5.034, 9.498, 22.496], [-5.046, 9.501, 19.164], [-6.682, 10.46, 20.834], [-6.654, 12.356, 22.502], [-6.688, 12.37, 19.138], [-8.309, 13.308, 20.853], [-8.302, 15.219, 22.512], [-8.302, 15.21, 19.199], [-1.724, 7.595, 20.858], [-1.729, 9.507, 22.515], [-1.728, 9.496, 19.205], [-3.383, 10.456, 20.843], [-3.364, 12.363, 22.495], [-3.378, 12.343, 19.14], [-5.011, 13.306, 20.828], [-5.003, 15.211, 22.494], [-4.987, 15.216, 19.154], [-1.718, 13.308, 20.825], [-1.716, 15.21, 22.494], [-1.702, 15.228, 19.136], [-3.355, 16.174, 20.835], [-3.381, 18.069, 22.505], [-3.348, 18.089, 19.146], [-0.0, 0.031, 16.806], [0.007, 3.795, 16.812], [-1.998, 1.929, 16.795], [-3.956, 0.013, 16.809], [-5.908, -1.905, 16.802], [-7.89, -3.791, 16.802], [-0.003, 7.595, 16.809], [-1.984, 5.682, 16.811], [-3.987, 3.806, 16.805], [-5.964, 1.901, 16.815], [-7.909, -0.024, 16.813], [-1.967, 9.533, 16.797], [-3.935, 7.608, 16.813], [-5.941, 5.718, 16.811], [-7.935, 3.818, 16.797], [-7.917, 5.714, 14.825], [-7.917, -1.904, 14.825], [0.0, 1.904, 14.825], [-1.979, 0.0, 14.825], [-3.958, -1.904, 14.825], [-5.938, 7.618, 14.825], [-7.917, 1.904, 14.825], [0.0, 5.714, 14.825], [-1.979, 3.809, 14.825], [-3.958, 1.904, 14.825], [-5.938, 0.0, 14.825], [-9.896, 3.809, 14.825], [-1.979, 7.618, 14.825], [-3.958, 5.714, 14.825], [-5.938, 3.809, 14.825], [-5.938, 5.714, 12.873], [-5.938, -1.904, 12.873], [-7.917, -3.809, 12.873], [0.0, 0.0, 12.873], [-1.979, 9.523, 12.873], [-3.958, 7.618, 12.873], [-5.938, 1.904, 12.873], [-7.917, 0.0, 12.873], [0.0, 3.809, 12.873], [-1.979, 1.904, 12.873], [-3.958, 0.0, 12.873], [-7.917, 3.809, 12.873], [0.0, 7.618, 12.873], [-1.979, 5.714, 12.873], [-3.958, 3.809, 12.873], [-3.958, 5.714, 10.925], [-3.958, -1.904, 10.925], [-5.938, 7.618, 10.925], [-7.917, 5.714, 10.925], [0.0, 9.523, 10.925], [-1.979, 7.618, 10.925], [-3.958, 1.904, 10.925], [-5.938, 0.0, 10.925], [-7.917, -1.904, 10.925], [0.0, 1.904, 10.925], [-1.979, 0.0, 10.925], [-5.938, 3.809, 10.925], [-7.917, 1.904, 10.925], [0.0, 5.714, 10.925], [-1.979, 3.809, 10.925], [-1.979, 5.714, 8.984], [-1.979, 9.523, 8.984], [-3.958, 7.618, 8.984], [-5.938, 5.714, 8.984], [-7.917, 3.809, 8.984], [0.0, 7.618, 8.984], [-1.979, 1.904, 8.984], [-3.958, 0.0, 8.984], [-5.938, -1.904, 8.984], [-7.917, -3.809, 8.984], [0.0, 0.0, 8.984], [-3.958, 3.809, 8.984], [-5.938, 1.904, 8.984], [-7.917, 0.0, 8.984], [0.0, 3.809, 8.984], [0.0, 5.714, 7.05], [0.0, 9.523, 7.05], [-1.979, 7.618, 7.05], [-3.958, 5.714, 7.05], [-5.938, 3.809, 7.05], [-7.917, 1.904, 7.05], [0.0, 1.904, 7.05], [-1.979, 0.0, 7.05], [-3.958, -1.904, 7.05], [-5.938, 7.618, 7.05], [-7.917, 5.714, 7.05], [-1.979, 3.809, 7.05], [-3.958, 1.904, 7.05], [-5.938, 0.0, 7.05], [-7.917, -1.904, 7.05]]}}], "notes_on_the_results": {"notes": ["the sheet is chemically bound, by over 1 J/m², so mixed states may lie in its gap, and the barriers only say where the free sheet's edges would lie"]}, "run_times": ["starting structure from the learned potential PET-MAD, 2 runs (111 to 126 atoms): 80 to 93 s each on 16 vCPUs (AMD EPYC).", "r²SCAN+rVV10 relaxation in our DFT code, 2 runs (111 to 126 atoms): 368 to 463 s each on 60 vCPUs (AMD EPYC).", "r²SCAN+rVV10 single point in our DFT code, 2 runs (111 to 126 atoms): 310 to 614 s each on 60 vCPUs (AMD EPYC).", "r²SCAN+rVV10 single points on the whole and its two parts in our DFT code, 2 runs (111 to 126 atoms): 173 to 246 s each on 60 vCPUs (AMD EPYC)."]}